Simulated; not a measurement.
{"step": "Ru(acac)(CO)* → Ru(CO)* + acac*", "abbreviations": {"acac": "acetylacetonate, C5H7O2"}, "face": "Ru(0001)", "about": "Part of a network of reactions for the thermal atomic layer deposition of Ru on itself. The slab was cut from the crystal at rev-vdW-DF2's lattice (a = 2.711, c = 4.276 Å), and is 6.4 Å thick, with its lowest 50% of atoms held. In rev-vdW-DF2's tests of this slab with Cl, CO and an adatom, a finer k-mesh than the energies' moved an energy of adsorption by up to 0.01 eV (0.5%), a wider cell (where the site was the same) by 0.01 eV (0.6%), and more held layers by 0.07 eV (3.3%), where the percentages are of those energies' mean size.", "method": "Plane-wave PAW DFT in our DFT code. rev-vdW-DF2 made the structures and vibrations, from starts that learned potentials proposed, and r²SCAN+rVV10, optB88-vdW and RPBE are single points on those structures. optB88-vdW is close kin to rev-vdW-DF2, so their agreement shows little, and RPBE has no dispersion, so it binds large fragments too weakly. A star marks what is adsorbed. Each fragment is alone in its cell on a clean face, where a film that grows is crowded and rough. Energies are electronic, with no zero-point energy unless they say so. The slab is Ru100, with its lowest 50 atoms held, in a cell of 1.59 nm² by 27.5 Å, with a dipole correction. Its k-mesh is 2×2 shifted for structures and 3×3 shifted for energies, which are extrapolated from a Gaussian smearing of 0.2 eV. Each energy had a search for lower electronic states. rev-vdW-DF2's also tested for a magnet, and the other methods have spin only where it found one. Wavenumbers are with the slab held still, so by the reduced mass the stretch of a bond to one of its atoms is too low, by up to about half where that atom is much the lighter. Reactants and products are each at their lowest found, and apart, from runs that aren't among those timed here. Atoms count as bonded within 1.22 times the sum of their covalent radii plus 0.1 Å, and hollows of different stacking aren't told apart.", "search": "The learned potential PET-MAD began 64 scans, and refined the lowest. Another learned potential climbed from 32 copies of the lowest tops. DFT tried 2 of the lowest paths, and a lower one may exist. Moves between sites and conformers are taken to be faster than the step. One calculator jumped between all these structures, which is the likely cause of any warning on its trajectory's energy.", "known_errors": ["Against 15 barriers of small molecules on Ru, Rh, Ir and NiAl, derived from measurements (three are those of functionals that match molecular beams, one of them RPBE), the mean absolute error was 0.41 eV (46% of the mean size) in rev-vdW-DF2, 0.50 (55%) in r²SCAN+rVV10, 0.35 (39%) in optB88-vdW and 0.16 (18%) in RPBE. On average rev-vdW-DF2 put the 7 from the gas 0.56 eV (77%) too low, the 5 splittings on the surface 0.29 eV (31%) too low and the 3 recombinations 0.28 eV (22%) too high. In rev-vdW-DF2, 29 differences between them of over 0.2 eV (0.87 on average) were 58% off, and 86% had the right sign. So rev-vdW-DF2 missed our pass mark (0.2 eV and 25%, with differences under 50% off and 85% right in sign). RPBE met it. Trends between faces are barely tested. No measured case had a halogen, a precursor or a large ligand, or was on Mo or a silicide.", "In all 26 whole reactions that were checked against tabulated enthalpies (of metal halides, carbonyls and RuO₄), all four methods put the way from the gaseous precursor to the film too far uphill, by a mean 1.6 to 1.9 eV a molecule (47% to 57% of the mean size). Their spread doesn't show this error, and how it's shared among the steps is unknown.", "A random 162 steps were searched again on PET-MAD alone, about three times as hard and from another seed. In rev-vdW-DF2 its top was over 0.1 eV lower (about 14% of a typical barrier) in 24, and that much higher in 11. Only 10 of the lower ones were converged saddles that lead to the products, and those were at most 0.5 eV lower.", "As a test of the program alone, VASP made r²SCAN+rVV10 single points on the same structures for 1099 steps of smaller fragments without spin. Its barriers differed from our DFT code's by a mean 0.004 eV (0.6% of their mean size), and by at most 0.03."], "outcome": "The top is a saddle that was converged on DFT's forces, with a negative curvature along its mode. DFT relaxations from its two sides gave the structures before and after it. Those could stop at 0.05 eV/Å, so either may be a shelf and no true minimum. It's the highest point of a path of several stages, not all of which DFT followed.", "top_above_the_reactants_eV": {"rev-vdW-DF2": 0.8, "r²SCAN+rVV10": 0.65, "optB88-vdW": 1.04, "RPBE": 1.8, "range": "1.15 eV, 107% of their mean size (0.39 eV without RPBE)"}, "reaction_energy_eV": {"rev-vdW-DF2": 0.14, "r²SCAN+rVV10": 0.09, "optB88-vdW": 0.3, "RPBE": 0.92, "range": "0.83 eV, 229% of their mean size (0.21 eV without RPBE)", "signs": "agree"}, "rates": {"about": "By transition-state theory, at kT/h over the highest in free energy of the top and the two sides, with no tunnelling, diffusion or count of equivalent paths. Where two fragments meet, a constant is per site, and is to be multiplied by both coverages. The adsorbate's atoms vibrate harmonically on a rigid slab, with imaginary modes and those under 50 cm⁻¹ raised to that, which understates the entropy of what is loosely bound.", "°C": [200, 300, 400], "forward": {"rev-vdW-DF2_zero_point_change_to_the_top_eV": -0.15, "rev-vdW-DF2_prefactor_over_the_top_at_300_°C_per_s": "9.6e+10", "log10_rate_constant_per_s": {"rev-vdW-DF2": [4.1, 5.3, 6.2], "r²SCAN+rVV10": [5.7, 6.6, 7.3], "optB88-vdW": [1.5, 3.2, 4.3], "RPBE": [-6.6, -3.5, -1.3], "range": [12.3, 10.1, 8.6], "range_without_RPBE": [4.2, 3.4, 3.0]}}, "backward": {"rev-vdW-DF2_zero_point_change_to_the_top_eV": -0.09, "rev-vdW-DF2_prefactor_over_the_top_at_300_°C_per_s": "3.3e+12", "log10_rate_constant_per_s": {"rev-vdW-DF2": [6.5, 7.5, 8.3], "r²SCAN+rVV10": [7.6, 8.5, 9.1], "optB88-vdW": [5.6, 6.8, 7.7], "RPBE": [4.2, 5.6, 6.7], "range": [3.4, 2.9, 2.4], "range_without_RPBE": [2.0, 1.7, 1.4]}}}, "in_rev-vdW-DF2": {"apart": {"Ru(acac)(CO)*": "Ru to 3 Ru; O to 1 Ru; C to 1 Ru", "Ru(CO)*": "Ru to 3 Ru; C to 1 Ru", "acac*": "C to 1 Ru (×2); O to 2 Ru (×2); C to 2 Ru"}, "along_the_path": {"before": {"eV_against_the_top_on_the_structures_mesh": -0.82, "parting_Ru1–O15_Å": 1.9, "bonded": "Ru to 4 Ru; O to 1 Ru (×2); C to 1 Ru (×2); C to 3 Ru"}, "top": {"eV_against_the_top_on_the_structures_mesh": 0.0, "parting_Ru1–O15_Å": 3.11, "bonded": "Ru to 3 Ru; H to 1 Ru (×2); O to 1 Ru (×3); C to 1 Ru; C to 3 Ru"}, "after": {"eV_against_the_top_on_the_structures_mesh": -0.08, "parting_Ru1–O15_Å": 3.65, "bonded": "Ru to 3 Ru; H to 1 Ru (×2); O to 1 Ru (×3); C to 1 Ru; C to 2 Ru"}}, "at_the_top": {"bonds_to_the_slab_Å": {"Ru1–Ru(s)": [2.38, 2.66, 2.69], "H4–Ru(s)": [1.92], "O7–Ru(s)": [2.06], "C8–Ru(s)": [2.2], "H13–Ru(s)": [1.96], "O15–Ru(s)": [2.08], "C16–Ru(s)": [2.17, 2.18, 2.29], "O17–Ru(s)": [2.25]}, "own_bonds_Å": {"C2–H4": 1.17, "C2–C6": 1.5, "C6–O7": 1.31, "C6–C8": 1.45, "C8–C10": 1.44, "C10–C11": 1.5, "C11–H13": 1.16, "C10–O15": 1.31, "Ru1–C16": 1.93, "C16–O17": 1.25}, "bader_charge_e": -1.21, "bader_charges_e": {"Ru1": 0.24, "C2": -0.05, "C6": 0.66, "O7": -1.06, "C8": -0.13, "C10": 0.67, "C11": -0.04, "O15": -1.08, "C16": 0.39, "O17": -1.07}, "work_function_eV": {"clean": 5.29, "with_it": 4.45}, "d_band_centre_of_the_bonded_atoms_when_clean_eV": -1.46, "largest_move_of_a_slab_atom_Å": 0.1, "wavenumbers_cm-1": "31i 82 92 106 112 123 154 176 179 210 233 237 248 266 315 322 332 353 367 408 463 502 514 588 606 784 865 885 943 951 982 994 1118 1163 1247 1268 1320 1343 1379 1386 1398 1406 1479 1503 2192 2311 2945 2950 3048 3051 3062", "structure_Å": "Ru1 0.00 0.00 2.07; C2 -3.59 5.13 2.61; H3 -4.12 4.54 3.37; H4 -4.47 5.22 1.85; H5 -3.38 6.15 2.97; C6 -2.38 4.37 2.17; O7 -2.49 3.07 2.06; C8 -1.10 5.05 2.22; H9 -1.11 6.06 2.66; C10 0.18 4.39 2.20; C11 1.39 5.16 2.65; H12 1.88 4.60 3.46; H13 2.27 5.18 1.90; H14 1.17 6.19 2.94; O15 0.32 3.09 2.08; C16 1.60 -0.97 1.59; O17 2.54 -1.53 2.21; Ru(s) 0.27 -1.80 0.09; Ru(s) -1.09 0.54 0.02; Ru(s) 1.67 0.58 0.08; Ru(s) -3.81 5.29 0.05; Ru(s) -2.44 2.89 0.00; Ru(s) -1.05 5.30 0.04; Ru(s) 1.70 5.29 0.04; Ru(s) 0.32 2.89 0.01; Ru(s) 3.06 -1.81 0.04"}}, "notes": ["Whatever has over nine atoms other than H is in a wider cell than the rest. Each energy is taken against its own cell's clean slab."], "run_times": ["a search for a fragment's poses with the learned potential PET-MAD (117 atoms): 471 s on 16 vCPUs (AMD EPYC).", "a search for a step's saddles with the learned potential PET-MAD (117 atoms): 4,429 s on 16 vCPUs (AMD EPYC).", "rev-vdW-DF2 search for a saddle and its ends in our DFT code, with the learned potential PET-MAD choosing the steps (117 atoms): 2,968 s on 16 vCPUs (AMD EPYC).", "rev-vdW-DF2 relaxation of a slab in our DFT code (100 atoms): 82 s on 16 vCPUs (AMD EPYC).", "rev-vdW-DF2 single point on a slab in our DFT code, with a search for lower electronic states, 3 runs (100 to 117 atoms): 43 to 1,062 s each on 16 vCPUs (AMD EPYC).", "r²SCAN+rVV10 single point on a slab in our DFT code, with a search for lower electronic states, 2 runs (100 to 117 atoms): 330 to 383 s each on 16 vCPUs (AMD EPYC).", "optB88-vdW single point on a slab in our DFT code, with a search for lower electronic states, 2 runs (100 to 117 atoms): 94 to 98 s each on 16 vCPUs (AMD EPYC).", "RPBE single point on a slab in our DFT code, with a search for lower electronic states, 2 runs (100 to 117 atoms): 73 to 88 s each on 16 vCPUs (AMD EPYC).", "searches for saddles and their ends with a learned potential, and not DFT (117 atoms): 36 s on one shared H100.", "rev-vdW-DF2 force constants of an adsorbate by finite differences in our DFT code, 3 runs (117 atoms): 1,185 to 2,408 s each on 16 vCPUs (AMD EPYC, Intel Xeon)."]}